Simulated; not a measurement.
{"formula": "Ca6RhGa2", "space_group": "P-62m", "property": "plasma frequency and Fermi velocity", "method": {"name": "r²SCAN", "program": "The DFT code and BoltzTraP2 26.3.1", "known_error": "In our tests on 28 metals, its plasma frequencies missed the measured ones by 13% in the median and were mostly too high, most of all in the magnets Fe and FeSn, at 1.7 and 2.6 times the measured."}, "notes": ["BoltzTraP2 interpolated the bands from 510 irreducible k-points. The sums over the Fermi surface are at 300 K, without spin–orbit coupling. The plasma frequency is Drude's, unscreened. All electrons are taken to have one mean free path λ, which isn't calculated. Correlations that make electrons heavier are left out."], "values": {"plasma_frequency_eV": 2.44, "rms_fermi_velocity_1e5_m_per_s": 4.03, "resistivity_times_mean_free_path_1e-16_ohm_m2": 39.8, "lowest_plasma_frequency_eV": 1.9, "highest_plasma_frequency_eV": 3.25, "resistivity_times_mean_free_path_along_best_axis_1e-16_ohm_m2": 27.0, "resistivity_times_mean_free_path_along_worst_axis_1e-16_ohm_m2": 52.2}, "structure": {"cell": {"a": 8.415, "c": 4.122}, "sites": [["Ca", "3f", 0.4104, 0, 0], ["Ca", "3g", 0.757, 0, 0.5], ["Rh", "1a", 0, 0, 0], ["Ga", "2d", "1/3", "2/3", 0.5]], "relaxed_in": "r²SCAN", "starting_structure": "a calculated one from the Alexandria database"}, "ground_state": {"method": "r²SCAN", "program": "dft", "energy_above_hull_meV_per_atom": 42, "magnetic_order": "none"}, "notes_on_the_results": {"notes": ["The plasma frequency is 1.90 eV in the ab plane and 3.25 along c, with a root mean square of 2.44. On their own k-mesh, these sums have 0.39 states per eV and atom at the Fermi level.", "The resistivity times λ is 52.2 × 10⁻¹⁶ Ω m² in the ab plane and 27.0 along c, with a harmonic mean of 39.8."]}, "run_times": {"this_property": ["r²SCAN single point with band energies (9 atoms, 250 k-points, bands at 42 k-points): 25 s on 4 vCPUs (AMD EPYC).", "r²SCAN single point with band energies, 6 runs (9 atoms, 250 k-points): from 13 s (bands at 90 k-points) to 23 s (bands at 510 k-points) on 16 vCPUs (AMD EPYC), summing to 1.9 min.", "BoltzTraP2, band interpolation and Boltzmann transport, 4 runs (9 atoms, 6 bands): from 3 s (42 irreducible k-points) to 5 s (510 irreducible k-points) on 4 vCPUs (Intel Xeon), summing to 15 s.", "Together these used 33 vCPU-minutes."]}}